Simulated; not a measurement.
{"formula": "Zr6RuSn2", "space_group": "P-62m", "property": "orbital make-up of the electronic states", "method": {"name": "r²SCAN, with Löwdin's projections of the states", "program": "our DFT code", "known_error": "In our tests on 61 crystals, our DFT code and VASP agreed within 0.05 eV on a centre and 1 point on a share nine times in ten, but another choice of orbitals often changes a share by 10 to 60% of itself, and typically moves a centre by 0.1 eV, or by 0.3 for an early metal's d and 0.7 for a metal's p."}, "notes": ["Our DFT code projects the states on free atoms' orbitals, made orthogonal by Löwdin's method, and our own script averages over energy, so counts and shares are approximate.", "A shell's centre is the mean energy of the middle 80% of its filled states, over all its element's atoms, and its marks are the means around their 10% and 90% points. Its count includes its share of the bonds, so a formally empty shell has one too.", "Energies are from the Fermi level, and states are counted down to −12 eV, or −17 for Zr 4d, Sn 5s and Sn 5p. A shell may have gaps between its marks, so its centre is a mean and needn't be a level. Weight in a distant band can pull a mark far out, and the centre too.", "Densities of states are of both spins, and are converged to about 5%, except beside narrow peaks and in dips. Those at the Fermi level are averaged over about 0.1 eV, so beside a steep edge they take in its tail.", "The rest of the states lies in shells that aren't named, such as most elements' outer s, or in no orbital, as between the atoms. Most metals' empty p shells aren't projected on, so their neighbours' counts and shares take in part of that weight.", "These states are calculated without spin–orbit coupling, which would split Sn 5p."], "structure": {"cell": {"a": 8.068, "c": 3.492}, "sites": [["Zr", "3f", 0.3979, 0, 0], ["Zr", "3g", 0.7512, 0, 0.5], ["Ru", "1a", 0, 0, 0], ["Sn", "2d", "1/3", "2/3", 0.5]], "relaxed_in": "r²SCAN", "starting_structure": "a calculated one from the Alexandria database"}, "values": {"filled_shells": {"Zr 4d": {"electrons_per_atom": 3.0, "centre_eV": -1.61, "lower_mark_eV": -3.9, "upper_mark_eV": -0.3}, "Ru 4d": {"electrons_per_atom": 7.3, "centre_eV": -2.68, "lower_mark_eV": -3.6, "upper_mark_eV": -1.4}, "Sn 5s": {"electrons_per_atom": 1.3, "centre_eV": -7.88, "lower_mark_eV": -8.9, "upper_mark_eV": -4.9}, "Sn 5p": {"electrons_per_atom": 3.0, "centre_eV": -2.71, "lower_mark_eV": -4.4, "upper_mark_eV": -1.0}}, "states_at_the_fermi_level_per_eV_per_atom": 1.13, "mean_states_per_eV_per_atom_in_ranges_from_the_fermi_level": {"−1.5 to 0 eV": 0.99, "−0.3 to 0 eV": 1.06, "0 to 0.3 eV": 0.86, "0 to 1.5 eV": 0.71}, "shares_at_the_fermi_level_percent": {"Zr 4d": 74, "Ru 4d": 7, "Sn 5p": 5, "the rest": 14}, "states_at_the_fermi_level_per_eV_per_atom_of_its_element": {"Zr 4d": 1.25, "Ru 4d": 0.72, "Sn 5s": 0.012, "Sn 5p": 0.24}}, "ground_state": {"method": "r²SCAN", "program": "our DFT code", "energy_above_hull_meV_per_atom": 29, "magnetic_order": "none"}, "notes_on_the_results": {"notes": ["Within 1.5 eV of the Fermi level the density of states, per eV and atom and averaged over about 0.1 eV, is highest (1.44) at −0.65 eV. It stays above half of that from −1.38 to +0.23 eV. Within 1.5 eV of the Fermi level it is lowest (0.56) at +1.00 eV."]}, "run_times": {"this_property": ["Our DFT code, r²SCAN single point with density of states (9 atoms, 250 k-points, 1,900-point k-mesh for the density of states): 24 s on 16 vCPUs (AMD EPYC)."]}}